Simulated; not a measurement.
{"formula": "Sc4Rh2PtGa", "space_group": "R-3m", "property": "Bader charges", "method": {"name": "r²SCAN, with Bader's analysis of the density", "program": "our DFT code", "known_error": "In our tests on over 100 crystals, our DFT code's and VASP's mean charges of an element differed by 0.01 e in the median, and by about 0.3 e at most, in perchlorates, where our DFT code's match a calculation with all the electrons."}, "notes": ["Sites are numbered by element in the order of the structure's list, and are given only where an element's atoms differ by 0.05 e or more.", "A Bader charge is not an oxidation state: in a salt it's usually smaller, and in an alloy it also counts how the atoms share the space.", "Our own script averages the atoms' charges, and gives any maximum of the density on a bond between two like atoms of a non-metal or metalloid to those atoms.", "Electrons between the atoms, as in an electride, count as an atom's unless the density has a maximum there.", "The values leave out spin–orbit coupling."], "values": {"mean_charges_e": {"Sc": 1.58, "Rh": -1.65, "Pt": -1.95, "Ga": -1.08}, "charges_of_unlike_sites_e": {"Sc1": 1.56, "Sc2": 1.61}, "mean_basin_volumes_Å3": {"Sc": 10.5, "Rh": 24.6, "Pt": 26.1, "Ga": 22.0}}, "structure": {"cell": {"a": 4.606, "c": 22.737}, "sites": [["Sc", "6c", 0, 0, 0.1231], ["Sc", "6c", 0, 0, 0.3737], ["Rh", "6c", 0, 0, 0.2499], ["Pt", "3a", 0, 0, 0], ["Ga", "3b", 0, 0, 0.5]], "relaxed_in": "r²SCAN", "starting_structure": "a calculated one from the Alexandria database"}, "ground_state": {"method": "r²SCAN", "program": "our DFT code", "energy_above_hull_meV_per_atom": 54, "magnetic_order": "none"}, "run_times": {"this_property": ["Our DFT code, r²SCAN single point with Bader charges (8 atoms, 784 k-points): 24 s on 4 vCPUs (AMD EPYC)."]}}